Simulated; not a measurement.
{"formula": "NiS3O9", "space_group": "Cc", "property": "band gap", "method": {"name": "HSE06, without phonons or spin–orbit coupling", "program": "dft", "known_error": "In our tests on 44 magnetic insulators of 3d metals, HSE06 missed the measured gap, mostly an edge of absorption, by 0.7 eV on average, and was usually too wide."}, "notes": ["HSE06's band edges were sought on its k-mesh, at points where the ground state's bands lie at or near their edges, and where its own levels pointed to a narrower gap. So a place that symmetry doesn't fix is usually taken from those bands, and is only rough.", "Excitations within a partly filled d shell can absorb light far below this gap.", "Coordinates of k are in the reciprocal axes of the conventional cell.", "The remaining notes are on the crystal's structure and ground state.", "r²SCAN+U can choose the wrong magnetic order, or give one to a crystal that really has none."], "caution": "The crystal's structure or ground state is in some doubt; see the notes after the results.", "values": {"band_gap_eV": 3.59, "gap_type": "indirect", "valence_top_at": "zone-boundary point k = (0.5, 0.5, −0.5)", "conduction_bottom_at": "zone-boundary point k = (0.5, 0.5, 0)", "least_direct_gap_eV": 3.66, "least_direct_gap_at": "near k = (0.63, 0.52, −0.38)", "sizes_of_the_largest_moments_within_atomic_spheres_μB": {"Ni": 1.75}}, "structure": {"cell": {"a": 13.49, "b": 7.14, "c": 9.301, "beta": 126.18}, "sites": [["Ni", "4a", 0, 0.2507, 0], ["S", "4a", 0.1162, 0.435, 0.81], ["S", "4a", 0.2242, -0.034, 0.8054], ["S", "4a", 0.3537, 0.4674, 0.6361], ["O", "4a", 0.0817, 0.2849, 0.6876], ["O", "4a", 0.061, 0.4341, 0.9056], ["O", "4a", 0.1088, 0.3771, 0.2413], ["O", "4a", 0.1651, 0.0857, 0.1205], ["O", "4a", 0.2625, 0.4004, 0.9569], ["O", "4a", 0.2843, 0.3096, 0.6241], ["O", "4a", 0.3558, 0.0635, 0.4207], ["O", "4a", 0.3892, 0.4, 0.277], ["O", "4a", 0.4547, 0.4273, 0.6246]], "relaxed_in": "r²SCAN+U (U = 2.4 eV on Ni)", "starting_structure": "a calculated one from the Alexandria database"}, "ground_state": {"method": "r²SCAN+U", "program": "dft", "energy_above_hull_meV_per_atom": 43, "band_gap_eV": 2.32, "magnetic_order": "antiferromagnetic"}, "notes_on_the_results": {"notes": ["The remaining notes are on the crystal's structure and ground state.", "The crystal's relaxation moved far from the starting structure."]}, "run_times": {"this_property": ["HSE06 single point with band energies (26 atoms, 3×3×3 k-mesh, bands at 6 k-points, spin-polarised): 2.5 min on 16 vCPUs (Intel Xeon)."]}}